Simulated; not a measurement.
{"material": "MoIr on H-terminated diamond(111)", "family": "contacts to diamond", "design": {"semiconductor": "diamond", "face": "(111)", "contact": "MoIr", "termination": "H"}, "name": "MoIr on H-terminated diamond(111)", "semiconductor": "diamond", "semiconductor_face": "(111)", "contact": "MoIr", "contact_structure": "relaxed from COD 1523679", "contact_space_group": "Pmma", "spin": "none, so any magnetic order is left out", "terminating_element": "H", "segregated_element": null, "method": "Periodic cells of alternating semiconductor and contact, each with two interfaces and its own orientation of the contact, which takes the strain. The learned potential PET-MAD chose each cell's endings and arrangement. Our DFT code then relaxed all but the semiconductor's middle in r²SCAN (PAW, 480 eV). A barrier joins r²SCAN's Fermi level to the bulk's HSE06 band edges through the electrostatic potential in that middle, with spin–orbit coupling in the valence edge. It and the interface energy are means of the cell's two interfaces. The interface energy is against the bulk semiconductor and the strained contact, whose strain energy is the learned potential's, at the chemical potentials given, which are in the middle of any range that is left free, and against the pure element for any added atoms. That with no reservoir has each cell at the potentials that favour it least, of those that the two crystals allow. A relaxation has settled once its forces are under 0.12 eV/Å and the next step promises under 0.03 eV, or once they are under 0.35 eV/Å and two steps have gained under 0.03 eV.", "check_against_measurements": {"summary": "This method failed its comparison with measurements on such contacts. Against published hole barriers of 38 contacts on bare or terminated diamond, it was 0.62 eV off (root mean square), and 0.31 eV too high on average. The difference between two contacts or terminations was 0.66 eV off, which ties with the 0.67 eV of predicting none. Compounds and interface energies are unchecked. That comparison came before terminated faces were made to keep their order, and a rerun of most of those cases was no better. The calculated gap is 5.30 eV, against a measured 5.47 (as quoted by Baumann and Nemanich, Journal of Applied Physics 83, 2072, 1998). So these values are this method's, and aren't known to be a real contact's.", "properties": {}}, "notes": ["every interface is clean and at 0 K; the search lets the outer 3 to 4 Å of each crystal mix, which for a reactive metal can take up most or all of the contact, as that may be only 11 Å thick", "the search is short and can miss the lowest arrangement, and the barriers have no image lowering or band bending", "the k-mesh is shifted to leave out the zone's centre, so states at a band's very edge aren't sampled; a negative barrier means that the Fermi level lies in the band, and its size is rough", "VASP supplied the band edges' small steps from the k-mesh to the true extrema, and the spin–orbit shift", "each face has one terminating atom for each of its outer atoms, and the search favoured arrangements that keep that layer on it under the contact"], "electron_barrier_eV": 4.5, "hole_barrier_eV": 0.8, "hse06_band_gap_eV": 5.3, "interface_energy_J_per_m2": 1.93, "interface_energy_with_no_reservoir_J_per_m2": 1.93, "values_are": "means over the cells", "cells_without_a_result": 0, "barrier_standard_error_eV": 0.13, "barrier_standard_error_is": "from these cells' scatter", "chemical_potentials_against_the_elements_eV": {"C": 0.0, "Mo": -0.34, "Ir": -0.34}, "cells": [{"contact_face": "(010)", "contact_strains_percent": [4.5, -1.6], "area_angstrom2": 22.0, "formula": "C72H8Ir10Mo10", "electron_barrier_eV": 4.62, "hole_barrier_eV": 0.67, "interface_energy_J_per_m2": 2.13, "k_mesh": [6, 6, 1], "largest_force_eV_per_angstrom": 0.221, "relaxation_settled": true, "thickest_mixed_layer_angstrom": 0.0, "contact_atoms": 20, "contact_atoms_over_3.6_angstrom_from_the_semiconductors": 19, "structure_from_the_learned_potential": {"lattice_angstrom": [[0.0, 4.361, 0.0], [-5.035, 0.0, 0.0], [-2.499, 0.538, 36.527]], "species": ["Mo", "Mo", "Ir", "Ir", "Mo", "H", "H", "H", "H", "C", "C", "C", "C", "C", "C", "C", "C", "C", "C", "C", "C", "C", "C", "C", "C", "C", "C", "C", "C", "C", "C", "C", "C", "C", "C", "C", "C", "C", "C", "C", "C", "C", "C", "C", "C", "C", "C", "C", "C", "C", "C", "C", "C", "C", "C", "C", "C", "C", "C", "C", "C", "C", "C", "C", "C", "C", "C", "C", "C", "C", "C", "C", "C", "C", "C", "C", "C", "C", "C", "C", "C", "H", "H", "H", "H", "Mo", "Ir", "Ir", "Mo", "Mo", "Ir", "Ir", "Mo", "Mo", "Ir", "Ir", "Mo", "Mo", "Ir", "Ir"], "cartesian_positions_angstrom": [[-0.024, 2.36, -14.232], [-3.402, 0.18, -14.085], [-0.89, 0.181, -12.778], [-2.612, 2.358, -12.723], [-4.998, 2.361, -11.837], [-3.766, 0.722, -9.559], [-2.505, 2.908, -9.556], [0.007, 2.922, -9.56], [-1.262, 0.721, -9.556], [-2.521, 2.903, -8.453], [-3.774, 0.727, -8.452], [-1.254, 0.729, -8.451], [0.006, 2.904, -8.435], [-1.259, 3.63, -7.972], [-2.517, 1.45, -7.965], [-3.774, 3.637, -7.968], [-5.029, 1.451, -7.961], [-2.518, 1.452, -6.419], [-1.259, 3.632, -6.424], [-3.781, 3.635, -6.42], [-5.037, 1.452, -6.418], [-3.778, 2.18, -5.909], [-5.039, 0.001, -5.908], [-1.258, 2.18, -5.904], [-2.518, -0.001, -5.906], [-3.779, 2.181, -4.367], [-0.002, -0.003, -4.371], [-1.259, 2.18, -4.365], [-2.517, -0.004, -4.365], [-3.778, 0.724, -3.853], [-0.002, 2.909, -3.849], [-1.258, 0.726, -3.851], [-2.518, 2.904, -3.85], [-3.777, 0.727, -2.313], [0.0, 2.907, -2.313], [-1.259, 0.727, -2.313], [-2.518, 2.907, -2.313], [-2.518, 1.454, -1.799], [-3.777, 3.634, -1.799], [0.0, 1.454, -1.799], [-1.259, 3.634, -1.799], [-2.518, 1.454, -0.257], [-3.777, 3.634, -0.257], [0.0, 1.454, -0.257], [-1.259, 3.634, -0.257], [-1.259, 2.18, 0.257], [-2.518, 4.361, 0.257], [-3.777, 2.18, 0.257], [0.0, 4.361, 0.257], [-1.259, 2.18, 1.799], [-2.518, 4.361, 1.799], [-3.777, 2.18, 1.799], [0.0, 4.361, 1.799], [0.0, 2.907, 2.313], [-1.259, 0.727, 2.313], [-2.518, 2.907, 2.313], [-3.777, 0.727, 2.313], [-0.003, 2.907, 3.852], [-1.258, 0.725, 3.848], [-2.516, 2.907, 3.85], [-3.77, 0.726, 3.852], [-1.261, 3.635, 4.363], [-3.776, 3.632, 4.36], [-2.513, 1.454, 4.36], [0.002, 1.449, 4.359], [-1.26, 3.634, 5.9], [-3.778, 3.634, 5.899], [-2.517, 1.456, 5.901], [0.006, 1.452, 5.902], [-3.774, 2.182, 6.415], [-2.519, 0.0, 6.413], [-1.255, 2.18, 6.412], [-5.036, 4.358, 6.415], [-3.78, 2.178, 7.96], [-2.515, 0.003, 7.96], [-5.033, -0.002, 7.961], [-1.256, 2.177, 7.96], [-2.518, 2.907, 8.427], [-3.776, 0.724, 8.447], [-1.256, 0.724, 8.448], [-0.001, 2.907, 8.451], [-3.776, 0.721, 9.55], [-2.52, 2.905, 9.551], [0.003, 2.908, 9.554], [-1.254, 0.721, 9.551], [-2.455, 2.89, 11.857], [-0.07, 2.894, 12.742], [-3.386, 0.714, 12.799], [-0.867, 0.716, 14.094], [-2.526, 2.896, 14.254], [-3.35, 0.715, 15.55], [-0.047, 2.896, 15.514], [-0.859, 0.716, 16.842], [-2.537, 2.894, 16.978], [-3.362, 0.714, 18.274], [-0.063, 2.896, 18.272], [-0.857, 0.717, 19.69], [-2.536, 2.894, 19.566], [-3.349, 0.716, 20.998], [-0.045, 2.895, 21.03]]}, "structure_relaxed_in_r2scan": {"lattice_angstrom": [[0.0, 4.361, 0.0], [-5.035, 0.0, 0.0], [-2.494, 0.66, 36.893]], "species": ["Mo", "Mo", "Ir", "Ir", "Mo", "H", "H", "H", "H", "C", "C", "C", "C", "C", "C", "C", "C", "C", "C", "C", "C", "C", "C", "C", "C", "C", "C", "C", "C", "C", "C", "C", "C", "C", "C", "C", "C", "C", "C", "C", "C", "C", "C", "C", "C", "C", "C", "C", "C", "C", "C", "C", "C", "C", "C", "C", "C", "C", "C", "C", "C", "C", "C", "C", "C", "C", "C", "C", "C", "C", "C", "C", "C", "C", "C", "C", "C", "C", "C", "C", "C", "H", "H", "H", "H", "Mo", "Ir", "Ir", "Mo", "Mo", "Ir", "Ir", "Mo", "Mo", "Ir", "Ir", "Mo", "Mo", "Ir", "Ir"], "cartesian_positions_angstrom": [[-0.014, 2.222, -14.414], [-3.365, 0.042, -14.252], [-0.868, 0.038, -12.948], [-2.628, 2.221, -12.913], [-4.96, 2.212, -11.991], [-3.768, 0.734, -9.565], [-2.503, 2.915, -9.563], [0.004, 2.928, -9.566], [-1.253, 0.734, -9.56], [-2.509, 2.914, -8.459], [-3.771, 0.738, -8.458], [-1.253, 0.736, -8.456], [0.005, 2.917, -8.449], [-1.254, 3.644, -7.97], [-2.511, 1.462, -7.969], [-3.769, 3.643, -7.973], [-5.03, 1.463, -7.97], [-2.512, 1.46, -6.422], [-1.254, 3.642, -6.421], [-3.772, 3.638, -6.422], [-5.032, 1.463, -6.42], [-3.77, 2.185, -5.908], [-5.029, 0.009, -5.912], [-1.255, 2.189, -5.91], [-2.514, 0.007, -5.909], [-3.774, 2.185, -4.366], [0.002, 0.004, -4.369], [-1.256, 2.187, -4.368], [-2.515, 0.002, -4.367], [-3.774, 0.73, -3.855], [0.003, 2.912, -3.853], [-1.256, 0.732, -3.855], [-2.515, 2.911, -3.853], [-3.777, 0.727, -2.313], [0.0, 2.907, -2.313], [-1.259, 0.727, -2.313], [-2.518, 2.907, -2.313], [-2.518, 1.454, -1.799], [-3.777, 3.634, -1.799], [0.0, 1.454, -1.799], [-1.259, 3.634, -1.799], [-2.518, 1.454, -0.257], [-3.777, 3.634, -0.257], [0.0, 1.454, -0.257], [-1.259, 3.634, -0.257], [-1.259, 2.18, 0.257], [-2.518, 4.361, 0.257], [-3.777, 2.18, 0.257], [0.0, 4.361, 0.257], [-1.259, 2.18, 1.799], [-2.518, 4.361, 1.799], [-3.777, 2.18, 1.799], [0.0, 4.361, 1.799], [0.0, 2.907, 2.313], [-1.259, 0.727, 2.313], [-2.518, 2.907, 2.313], [-3.777, 0.727, 2.313], [0.0, 2.906, 3.856], [-1.258, 0.726, 3.853], [-2.516, 2.907, 3.855], [-3.777, 0.728, 3.853], [-1.258, 3.635, 4.37], [-3.776, 3.635, 4.366], [-2.517, 1.452, 4.366], [-0.001, 1.451, 4.367], [-1.258, 3.629, 5.913], [-3.775, 3.634, 5.908], [-2.52, 1.453, 5.908], [0.004, 1.453, 5.909], [-3.776, 2.182, 6.422], [-2.516, -0.0, 6.421], [-1.258, 2.174, 6.419], [-5.035, 4.36, 6.422], [-3.775, 2.178, 7.971], [-2.516, 0.003, 7.971], [-5.035, -0.003, 7.972], [-1.256, 2.178, 7.969], [-2.516, 2.908, 8.443], [-3.776, 0.724, 8.459], [-1.257, 0.725, 8.462], [0.002, 2.905, 8.461], [-3.777, 0.722, 9.562], [-2.518, 2.907, 9.563], [0.006, 2.909, 9.566], [-1.253, 0.721, 9.566], [-2.418, 2.882, 12.026], [-0.084, 2.882, 12.943], [-3.361, 0.702, 12.978], [-0.822, 0.702, 14.285], [-2.506, 2.883, 14.448], [-3.301, 0.702, 15.738], [-0.036, 2.883, 15.714], [-0.849, 0.702, 17.091], [-2.513, 2.883, 17.158], [-3.335, 0.702, 18.461], [-0.038, 2.883, 18.461], [-0.85, 0.702, 19.832], [-2.513, 2.882, 19.766], [-3.301, 0.703, 21.185], [-0.038, 2.882, 21.208]]}}, {"contact_face": "(100)", "contact_strains_percent": [5.4, 4.5], "area_angstrom2": 43.9, "formula": "C160H16Ir24Mo24", "electron_barrier_eV": 4.37, "hole_barrier_eV": 0.93, "interface_energy_J_per_m2": 1.74, "k_mesh": [6, 4, 1], "largest_force_eV_per_angstrom": 0.231, "relaxation_settled": true, "thickest_mixed_layer_angstrom": 0.0, "contact_atoms": 48, "contact_atoms_over_3.6_angstrom_from_the_semiconductors": 48, "structure_from_the_learned_potential": {"lattice_angstrom": [[5.035, 0.0, 0.0], [0.0, 8.722, 0.0], [1.658, 0.689, 41.036]], "species": ["Ir", "Ir", "Ir", "Mo", "Mo", "Mo", "Mo", "Mo", "Mo", "Ir", "Ir", "Ir", "H", "H", "H", "H", "H", "H", "H", "H", "C", "C", "C", "C", "C", "C", "C", "C", "C", "C", "C", "C", "C", "C", "C", "C", "C", "C", "C", "C", "C", "C", "C", "C", "C", "C", "C", "C", "C", "C", "C", "C", "C", "C", "C", "C", "C", "C", "C", "C", "C", "C", "C", "C", "C", "C", "C", "C", "C", "C", "C", "C", "C", "C", "C", "C", "C", "C", "C", "C", "C", "C", "C", "C", "C", "C", "C", "C", "C", "C", "C", "C", "C", "C", "C", "C", "C", "C", "C", "C", "C", "C", "C", "C", "C", "C", "C", "C", "C", "C", "C", "C", "C", "C", "C", "C", "C", "C", "C", "C", "C", "C", "C", "C", "C", "C", "C", "C", "C", "C", "C", "C", "C", "C", "C", "C", "C", "C", "C", "C", "C", "C", "C", "C", "C", "C", "C", "C", "C", "C", "C", "C", "C", "C", "C", "C", "C", "C", "C", "C", "C", "C", "C", "C", "C", "C", "C", "C", "C", "C", "C", "C", "C", "C", "C", "C", "C", "C", "C", "C", "H", "H", "H", "H", "H", "H", "H", "H", "Ir", "Ir", "Ir", "Mo", "Mo", "Mo", "Mo", "Mo", "Mo", "Ir", "Ir", "Ir", "Ir", "Ir", "Ir", "Mo", "Mo", "Mo", "Mo", "Mo", "Mo", "Ir", "Ir", "Ir", "Ir", "Ir", "Ir", "Mo", "Mo", "Mo", "Mo", "Mo", "Mo", "Ir", "Ir", "Ir"], "cartesian_positions_angstrom": [[4.971, 2.91, -16.144], [4.971, 5.819, -16.143], [4.978, 8.726, -16.134], [2.52, 1.458, -16.138], [2.52, 7.272, -16.137], [2.518, 4.365, -16.135], [4.161, 4.36, -14.126], [4.151, 7.254, -14.122], [4.152, 1.469, -14.123], [1.822, 2.91, -14.086], [1.823, 5.824, -14.086], [1.845, 8.729, -14.076], [1.262, 2.182, -11.616], [3.774, 6.534, -11.609], [2.503, 8.72, -11.618], [1.272, 6.535, -11.62], [0.019, 4.356, -11.609], [3.763, 2.192, -11.611], [0.013, 8.734, -11.602], [2.496, 4.357, -11.597], [1.261, 2.184, -10.506], [1.263, 6.538, -10.51], [3.782, 6.545, -10.496], [2.517, -0.0, -10.505], [0.0, 4.364, -10.498], [0.002, 8.726, -10.496], [3.778, 2.183, -10.498], [2.517, 4.359, -10.494], [3.775, 0.729, -10.022], [3.774, 5.089, -10.017], [0.008, 7.27, -10.02], [2.518, 7.268, -10.024], [0.002, 2.909, -10.023], [1.264, 0.73, -10.022], [2.519, 2.906, -10.018], [1.262, 5.09, -10.018], [3.775, 5.087, -8.471], [1.257, 0.729, -8.472], [2.519, 7.269, -8.474], [3.779, 0.725, -8.469], [-0.001, 7.268, -8.469], [-0.0, 2.906, -8.472], [2.517, 2.906, -8.472], [1.257, 5.086, -8.472], [-0.002, 5.813, -7.957], [2.516, 5.816, -7.959], [1.259, 7.994, -7.958], [3.776, 7.993, -7.954], [3.775, 3.634, -7.959], [2.519, 1.452, -7.958], [-0.0, 1.454, -7.955], [1.258, 3.634, -7.956], [2.516, 5.812, -6.418], [3.778, 7.996, -6.414], [0.001, 5.817, -6.419], [0.002, 1.46, -6.415], [1.26, 7.996, -6.416], [3.778, 3.635, -6.419], [2.522, 1.453, -6.416], [1.26, 3.636, -6.417], [3.776, 6.54, -5.906], [2.52, 4.359, -5.902], [1.264, 2.183, -5.903], [1.259, 6.542, -5.908], [0.0, 4.364, -5.906], [2.518, 8.722, -5.904], [0.002, 0.005, -5.904], [3.778, 2.185, -5.9], [3.774, 6.54, -4.363], [1.253, 2.18, -4.363], [2.516, 4.358, -4.364], [5.033, 4.361, -4.365], [5.031, 8.721, -4.362], [1.256, 6.542, -4.369], [2.513, 8.721, -4.365], [3.776, 2.179, -4.36], [3.773, 5.086, -3.849], [1.259, 5.088, -3.852], [-0.001, 7.267, -3.85], [3.771, 0.725, -3.849], [2.513, 7.268, -3.852], [1.256, 0.727, -3.851], [-0.002, 2.909, -3.848], [2.514, 2.904, -3.852], [3.777, 5.088, -2.313], [1.259, 5.088, -2.313], [0.0, 7.268, -2.313], [3.777, 0.727, -2.313], [2.518, 7.268, -2.313], [1.259, 0.727, -2.313], [0.0, 2.907, -2.313], [2.518, 2.907, -2.313], [0.0, 5.814, -1.799], [2.518, 5.814, -1.799], [1.259, 7.995, -1.799], [0.0, 1.454, -1.799], [3.777, 7.995, -1.799], [2.518, 1.454, -1.799], [1.259, 3.634, -1.799], [3.777, 3.634, -1.799], [0.0, 5.814, -0.257], [2.518, 5.814, -0.257], [1.259, 7.995, -0.257], [0.0, 1.454, -0.257], [3.777, 7.995, -0.257], [2.518, 1.454, -0.257], [1.259, 3.634, -0.257], [3.777, 3.634, -0.257], [1.259, 6.541, 0.257], [3.777, 6.541, 0.257], [2.518, 8.722, 0.257], [1.259, 2.18, 0.257], [0.0, 0.0, 0.257], [3.777, 2.18, 0.257], [2.518, 4.361, 0.257], [0.0, 4.361, 0.257], [1.259, 6.541, 1.799], [3.777, 6.541, 1.799], [2.518, 8.722, 1.799], [1.259, 2.18, 1.799], [0.0, 0.0, 1.799], [3.777, 2.18, 1.799], [2.518, 4.361, 1.799], [0.0, 4.361, 1.799], [2.518, 7.268, 2.313], [0.0, 7.268, 2.313], [3.777, 0.727, 2.313], [2.518, 2.907, 2.313], [1.259, 0.727, 2.313], [0.0, 2.907, 2.313], [3.777, 5.088, 2.313], [1.259, 5.088, 2.313], [2.518, 7.267, 3.85], [-0.0, 7.268, 3.852], [3.777, 0.729, 3.851], [2.519, 2.908, 3.85], [1.262, 0.73, 3.85], [0.002, 2.911, 3.848], [3.777, 5.087, 3.85], [1.256, 5.086, 3.85], [5.034, 5.814, 4.366], [2.52, 1.455, 4.365], [0.002, 1.457, 4.358], [1.26, 7.998, 4.36], [3.778, 3.633, 4.365], [2.517, 5.813, 4.362], [3.776, 7.997, 4.362], [1.26, 3.633, 4.367], [5.034, 5.813, 5.907], [1.258, 7.993, 5.902], [2.518, 1.451, 5.906], [3.777, 3.631, 5.906], [-0.0, 1.454, 5.901], [2.516, 5.813, 5.904], [3.778, 7.994, 5.904], [1.26, 3.632, 5.91], [1.259, 2.176, 6.422], [-0.001, 4.36, 6.421], [3.774, 6.54, 6.419], [2.52, 4.36, 6.422], [1.258, 6.541, 6.417], [3.776, 2.178, 6.422], [0.002, 0.0, 6.419], [2.517, -0.004, 6.419], [1.258, 2.183, 7.969], [1.26, 6.538, 7.961], [2.516, 4.363, 7.967], [3.779, 6.537, 7.967], [0.003, 4.364, 7.966], [0.004, 8.717, 7.969], [3.773, 2.181, 7.97], [2.52, -0.004, 7.967], [3.778, 5.083, 8.446], [5.038, 7.262, 8.447], [3.779, 0.726, 8.443], [1.26, 5.089, 8.448], [5.032, 2.91, 8.443], [2.517, 7.262, 8.444], [1.264, 0.728, 8.447], [2.515, 2.912, 8.454], [1.269, 5.094, 9.554], [0.027, 7.252, 9.558], [3.777, 0.724, 9.554], [3.771, 5.088, 9.566], [2.501, 7.266, 9.551], [0.02, 2.923, 9.554], [2.509, 2.912, 9.562], [1.269, 0.731, 9.57], [1.438, 0.697, 11.985], [1.463, 6.506, 12.015], [1.466, 3.607, 12.018], [4.181, 7.962, 12.047], [4.159, 5.065, 12.049], [4.179, 2.174, 12.048], [0.771, 7.97, 14.057], [0.77, 2.143, 14.058], [0.768, 5.057, 14.062], [3.342, 0.7, 14.057], [3.354, 6.516, 14.071], [3.355, 3.606, 14.073], [1.583, 0.697, 16.253], [1.582, 3.603, 16.251], [1.582, 6.512, 16.251], [4.155, 2.144, 16.285], [4.156, 5.055, 16.289], [4.156, 7.964, 16.284], [0.795, 2.146, 18.389], [0.796, 5.053, 18.389], [0.795, 7.96, 18.389], [3.36, 0.696, 18.403], [3.36, 3.603, 18.402], [3.36, 6.512, 18.402], [1.583, 0.695, 20.557], [1.583, 3.602, 20.557], [1.583, 6.51, 20.557], [4.154, 2.147, 20.57], [4.153, 5.054, 20.569], [4.154, 7.961, 20.57], [0.796, 2.142, 22.674], [0.795, 5.051, 22.672], [0.796, 7.96, 22.674], [3.362, 0.694, 22.707], [3.361, 3.601, 22.707], [3.361, 6.51, 22.707]]}, "structure_relaxed_in_r2scan": {"lattice_angstrom": [[5.035, 0.0, 0.0], [0.0, 8.722, 0.0], [1.569, 0.679, 41.232]], "species": ["Ir", "Ir", "Ir", "Mo", "Mo", "Mo", "Mo", "Mo", "Mo", "Ir", "Ir", "Ir", "H", "H", "H", "H", "H", "H", "H", "H", "C", "C", "C", "C", "C", "C", "C", "C", "C", "C", "C", "C", "C", "C", "C", "C", "C", "C", "C", "C", "C", "C", "C", "C", "C", "C", "C", "C", "C", "C", "C", "C", "C", "C", "C", "C", "C", "C", "C", "C", "C", "C", "C", "C", "C", "C", "C", "C", "C", "C", "C", "C", "C", "C", "C", "C", "C", "C", "C", "C", "C", "C", "C", "C", "C", "C", "C", "C", "C", "C", "C", "C", "C", "C", "C", "C", "C", "C", "C", "C", "C", "C", "C", "C", "C", "C", "C", "C", "C", "C", "C", "C", "C", "C", "C", "C", "C", "C", "C", "C", "C", "C", "C", "C", "C", "C", "C", "C", "C", "C", "C", "C", "C", "C", "C", "C", "C", "C", "C", "C", "C", "C", "C", "C", "C", "C", "C", "C", "C", "C", "C", "C", "C", "C", "C", "C", "C", "C", "C", "C", "C", "C", "C", "C", "C", "C", "C", "C", "C", "C", "C", "C", "C", "C", "C", "C", "C", "C", "C", "C", "H", "H", "H", "H", "H", "H", "H", "H", "Ir", "Ir", "Ir", "Mo", "Mo", "Mo", "Mo", "Mo", "Mo", "Ir", "Ir", "Ir", "Ir", "Ir", "Ir", "Mo", "Mo", "Mo", "Mo", "Mo", "Mo", "Ir", "Ir", "Ir", "Ir", "Ir", "Ir", "Mo", "Mo", "Mo", "Mo", "Mo", "Mo", "Ir", "Ir", "Ir"], "cartesian_positions_angstrom": [[4.976, 2.924, -16.3], [4.977, 5.831, -16.299], [4.978, 8.738, -16.297], [2.568, 1.469, -16.246], [2.568, 7.285, -16.246], [2.567, 4.377, -16.246], [4.203, 4.377, -14.266], [4.197, 7.281, -14.265], [4.198, 1.475, -14.265], [1.767, 2.923, -14.23], [1.769, 5.831, -14.23], [1.775, 8.738, -14.227], [1.258, 2.182, -11.628], [3.769, 6.535, -11.621], [2.514, 8.723, -11.618], [1.26, 6.537, -11.625], [0.009, 4.36, -11.63], [3.772, 2.191, -11.623], [0.003, 8.722, -11.617], [2.511, 4.359, -11.617], [1.257, 2.181, -10.518], [1.257, 6.538, -10.516], [3.776, 6.542, -10.51], [2.515, 0.002, -10.507], [-0.003, 4.361, -10.52], [-0.003, 8.723, -10.508], [3.776, 2.181, -10.512], [2.517, 4.358, -10.51], [3.774, 0.73, -10.025], [3.777, 5.086, -10.031], [-0.0, 7.268, -10.03], [2.514, 7.268, -10.031], [0.0, 2.909, -10.033], [1.256, 0.729, -10.026], [2.515, 2.904, -10.028], [1.256, 5.085, -10.032], [3.776, 5.09, -8.48], [1.258, 0.724, -8.475], [2.517, 7.266, -8.479], [3.774, 0.724, -8.474], [0.001, 7.27, -8.478], [-0.002, 2.909, -8.48], [2.516, 2.908, -8.477], [1.258, 5.094, -8.481], [-0.002, 5.817, -7.966], [2.518, 5.814, -7.964], [1.26, 7.992, -7.963], [3.776, 7.991, -7.965], [3.775, 3.637, -7.968], [2.516, 1.455, -7.966], [-0.001, 1.454, -7.969], [1.256, 3.64, -7.973], [2.515, 5.812, -6.421], [3.776, 7.995, -6.422], [-0.001, 5.813, -6.423], [-0.001, 1.453, -6.425], [1.258, 7.996, -6.42], [3.773, 3.63, -6.424], [2.514, 1.453, -6.424], [1.254, 3.632, -6.43], [3.775, 6.54, -5.911], [2.513, 4.357, -5.914], [1.256, 2.181, -5.912], [1.257, 6.541, -5.909], [-0.003, 4.358, -5.912], [2.518, 8.722, -5.908], [-0.001, 0.001, -5.908], [3.774, 2.177, -5.91], [3.78, 6.539, -4.368], [1.258, 2.182, -4.37], [2.519, 4.359, -4.372], [5.037, 4.363, -4.37], [5.037, 8.722, -4.366], [1.262, 6.54, -4.367], [2.519, 8.719, -4.366], [3.778, 2.18, -4.368], [3.776, 5.085, -3.855], [1.261, 5.086, -3.855], [0.003, 7.267, -3.855], [3.776, 0.727, -3.855], [2.52, 7.265, -3.854], [1.261, 0.728, -3.855], [0.0, 2.91, -3.855], [2.518, 2.906, -3.855], [3.777, 5.088, -2.313], [1.259, 5.088, -2.313], [0.0, 7.268, -2.313], [3.777, 0.727, -2.313], [2.518, 7.268, -2.313], [1.259, 0.727, -2.313], [0.0, 2.907, -2.313], [2.518, 2.907, -2.313], [0.0, 5.814, -1.799], [2.518, 5.814, -1.799], [1.259, 7.995, -1.799], [0.0, 1.454, -1.799], [3.777, 7.995, -1.799], [2.518, 1.454, -1.799], [1.259, 3.634, -1.799], [3.777, 3.634, -1.799], [0.0, 5.814, -0.257], [2.518, 5.814, -0.257], [1.259, 7.995, -0.257], [0.0, 1.454, -0.257], [3.777, 7.995, -0.257], [2.518, 1.454, -0.257], [1.259, 3.634, -0.257], [3.777, 3.634, -0.257], [1.259, 6.541, 0.257], [3.777, 6.541, 0.257], [2.518, 8.722, 0.257], [1.259, 2.18, 0.257], [0.0, 0.0, 0.257], [3.777, 2.18, 0.257], [2.518, 4.361, 0.257], [0.0, 4.361, 0.257], [1.259, 6.541, 1.799], [3.777, 6.541, 1.799], [2.518, 8.722, 1.799], [1.259, 2.18, 1.799], [0.0, 0.0, 1.799], [3.777, 2.18, 1.799], [2.518, 4.361, 1.799], [0.0, 4.361, 1.799], [2.518, 7.268, 2.313], [0.0, 7.268, 2.313], [3.777, 0.727, 2.313], [2.518, 2.907, 2.313], [1.259, 0.727, 2.313], [0.0, 2.907, 2.313], [3.777, 5.088, 2.313], [1.259, 5.088, 2.313], [2.517, 7.267, 3.855], [0.002, 7.269, 3.855], [3.777, 0.73, 3.855], [2.517, 2.908, 3.855], [1.259, 0.729, 3.854], [0.001, 2.909, 3.855], [3.78, 5.091, 3.855], [1.26, 5.09, 3.855], [5.038, 5.817, 4.371], [2.517, 1.454, 4.369], [0.001, 1.456, 4.369], [1.26, 7.997, 4.368], [3.776, 3.636, 4.365], [2.52, 5.814, 4.369], [3.776, 7.996, 4.363], [1.259, 3.636, 4.369], [5.035, 5.819, 5.913], [1.258, 7.996, 5.911], [2.521, 1.454, 5.911], [3.777, 3.634, 5.907], [-0.0, 1.456, 5.912], [2.519, 5.813, 5.912], [3.775, 7.999, 5.907], [1.258, 3.633, 5.912], [1.261, 2.179, 6.422], [-0.001, 4.363, 6.419], [3.775, 6.546, 6.422], [2.518, 4.359, 6.421], [1.261, 6.542, 6.423], [3.777, 2.183, 6.424], [-0.0, 0.001, 6.42], [2.516, 0.001, 6.424], [1.259, 2.181, 7.975], [1.259, 6.54, 7.974], [2.519, 4.366, 7.973], [3.778, 6.542, 7.975], [-0.001, 4.364, 7.972], [-0.001, 8.722, 7.972], [3.778, 2.184, 7.976], [2.52, -0.0, 7.976], [3.778, 5.09, 8.461], [5.036, 7.27, 8.455], [3.778, 0.73, 8.457], [1.258, 5.087, 8.457], [5.036, 2.911, 8.457], [2.517, 7.267, 8.457], [1.26, 0.726, 8.455], [2.517, 2.912, 8.454], [1.26, 5.088, 9.564], [0.01, 7.262, 9.565], [3.773, 0.73, 9.567], [3.771, 5.09, 9.574], [2.514, 7.266, 9.566], [0.008, 2.915, 9.567], [2.514, 2.912, 9.564], [1.26, 0.726, 9.568], [1.571, 0.694, 12.138], [1.579, 6.508, 12.148], [1.578, 3.604, 12.146], [4.184, 7.961, 12.179], [4.173, 5.058, 12.179], [4.186, 2.152, 12.18], [0.777, 7.966, 14.16], [0.777, 2.147, 14.16], [0.776, 5.055, 14.161], [3.402, 0.695, 14.211], [3.406, 6.51, 14.215], [3.405, 3.602, 14.214], [1.564, 0.695, 16.323], [1.563, 3.602, 16.322], [1.563, 6.51, 16.322], [4.155, 2.148, 16.405], [4.155, 5.056, 16.406], [4.155, 7.964, 16.405], [0.795, 2.149, 18.473], [0.795, 5.056, 18.472], [0.795, 7.963, 18.472], [3.359, 0.695, 18.506], [3.36, 3.602, 18.506], [3.36, 6.51, 18.506], [1.555, 0.695, 20.639], [1.555, 3.602, 20.639], [1.555, 6.51, 20.639], [4.12, 2.149, 20.673], [4.12, 5.056, 20.673], [4.12, 7.963, 20.672], [0.76, 2.148, 22.74], [0.76, 5.056, 22.74], [0.76, 7.963, 22.741], [3.352, 0.695, 22.822], [3.352, 3.602, 22.822], [3.352, 6.51, 22.822]]}}], "run_times": ["structure search with the learned potential PET-MAD, 2 runs (100 to 224 atoms): 1,060 to 1,855 s each on 16 vCPUs (AMD EPYC).", "r²SCAN relaxation in our DFT code, 2 runs (100 to 224 atoms): 219 to 1,114 s each on 16 vCPUs (AMD EPYC, Intel Xeon).", "r²SCAN single point in our DFT code, 2 runs (100 to 224 atoms): 122 to 1,013 s each on 16 vCPUs (AMD EPYC)."]}